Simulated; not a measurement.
{"formula": "GeS2", "space_group": "P4_2/nmc", "property": "point defect", "of": {"defect": "O on S's site"}, "method": {"name": "r²SCAN+rVV10 supercell at one k-point, searched from several starting structures in PBEsol, corrected for its size, and set against HSE06's band edges", "program": "VASP 6.6.1, with our DFT code for the band edges and the permittivity, and pydefect 0.10.1 for the correction"}, "notes": ["Charges from +2 to −2 were calculated, in a supercell of 48 atoms whose images lie 9.8 Å apart. There, at one mean-value k-point, away from Γ, VASP relaxed 17 defect structures with PBEsol, and then, with r²SCAN+rVV10, the best at each charge that the defect held. A relaxation stops, often at its first step in the second functional, once it is predicted to gain under 4 meV more in the first or 8 meV in the second, and that gain is counted. One that runs out of steps may have up to 50 meV left. The size correction (after Kumagai and Oba) uses a static permittivity of 5.2 to 10.1 by axis.", "O₂ is taken as no richer than at 1000 K and 1 bar, and all else is at 0 K.", "The remaining notes are on the crystal's structure and ground state.", "A real form can lie above another if it is made at high pressure or temperature. DFT can also misrank two forms, as r²SCAN puts rutile above anatase, and hcp Co above bcc.", "The gap in r²SCAN+rVV10 is typically 20 to 30% too narrow, by our tests."], "caution": "Some of these results are doubtful; see the notes after them.", "structure": {"origin_choice": 2, "cell": {"a": 3.476, "c": 11.006}, "sites": [["Ge", "2a", 0.75, 0.25, 0.75], ["S", "4d", 0.25, 0.25, 0.1221]], "relaxed_in": "r²SCAN+rVV10", "starting_structure": "a calculated one from the Materials Project"}, "values": {"host_band_gap_eV": 2.26, "stable_charges": [0], "transition_levels": [], "formation_energy_with_fermi_level_at_valence_band_top_eV": {"0": 0.62, "-1": 3.07, "-2": 5.37}, "formation_energy_with_fermi_level_in_mid_gap_eV": 0.62, "growth_for_these_energies": {"favours_the_defect": "most", "chemical_potentials_from_elements_at_0_K_eV": {"O": -2.85, "S": -0.56}, "in_equilibrium_with": ["solid GeO₂ from the Materials Project"]}}, "ground_state": {"method": "r²SCAN+rVV10", "program": "our DFT code", "energy_above_hull_meV_per_atom": 26, "magnetic_order": "none"}, "notes_on_the_results": {"notes": ["Aligned by the mean electrostatic potential, HSE06's valence-band top lies 0.46 eV below r²SCAN+rVV10's, and its conduction-band bottom 0.25 eV above r²SCAN+rVV10's, whose gap is 1.56 eV with the supercell's settings. Unless it is said below, a deep level stays put while those edges move, so its depth changes by that edge's shift.", "The defect is neutral at every Fermi level, with no level in the gap. No negative state was found to be stable in the gap (though the crossing (0/−1) lies only 0.19 eV inside the conduction band).", "At a charge of 0, it has 2 Ge at 1.82 Å, where S had 2 Ge at 2.24 Å, and lies 0.7 Å off the site.", "At a charge of −2 it or the atoms near it can rearrange, but the best such structure that was found misses being stable by 0.23 eV where it comes nearest: it has 2 Ge at 1.75 to 1.88 Å, where S had 2 Ge at 2.24 Å, and lies 0.6 Å off the site.", "With the Fermi level at the valence-band top, the formation energy is 2.59 eV at a charge of +2. By these runs that charge is never stable, and in a larger cell the defect may not keep it.", "At a charge of −1, where it isn't stable, the last carriers may be the band's own, which only so small a cell holds near the defect. An electron that might trap itself beside it wasn't sought. Only the nearest neighbours are listed, so longer bonds may be left out.", "The remaining notes are on the crystal's structure and ground state.", "The crystal lies 26 meV per atom above another structure of this formula, a measured one (COD 1528803) in space group I-42d, whose strongest bonds, judged by their lengths, form a three-dimensional network."], "on_the_method": {"known_error": "This sort of defect wasn't checked systematically, but donors' levels deeper than 0.1 eV were 0.4 eV from measured ones on average, and anion vacancies' 0.6 eV; formation energies were 0.5 eV off for Schottky and Frenkel pairs, nearly all in halides, and a like calculation of neutral oxygen vacancies was 0.8 eV off."}}, "run_times": {"this_property": ["Our DFT code, r²SCAN single point, 2 runs (6 atoms): 6 s (64 k-points) and 7 s (288 k-points) on 4 vCPUs (AMD EPYC).", "Our DFT code, r²SCAN single point with band energies, 2 runs (6 atoms, 64 k-points): 7 s (bands at 21 k-points) and 8 s (bands at 67 k-points) on 4 vCPUs (AMD EPYC).", "Our DFT code, HSE06 single point with band energies (6 atoms, 98 k-points, bands at 4 k-points): 30 s on 16 vCPUs (AMD EPYC).", "Our DFT code, r²SCAN single point with band energies (6 atoms, 144 k-points, bands at 4 k-points): 6 s on 4 vCPUs (AMD EPYC).", "Our DFT code, r²SCAN DFPT Γ-point phonons, permittivity and Born charges with their ground state (6 atoms, 128 k-points, 432-point k-mesh for the density and further k-points of its own for the field's response): 29 s on 16 vCPUs (AMD EPYC).", "pydefect, finite-size charge corrections, 21 runs: 2 to 7 s each on 4 vCPUs (AMD EPYC), summing to 63 s.", "Its runs, timed or not, include those on the perfect crystal, and any on an element, but not those behind its hull of competing phases."]}}